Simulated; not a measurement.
{"formula": "Ti4ON", "space_group": "I4_1md", "property": "relaxed structure and formation energy", "method": {"name": "r²SCAN", "program": "dft", "known_error": "On compounds other than oxides and halides in our tests, it missed measured formation enthalpies by 0.06 eV per atom and volumes by 1.6% on average. Its competing phases and elements may have used one too. Put on one zero, their energies agreed within 0.13 meV per atom in nine of ten, but about one magnetic run in fifty ended in another state."}, "notes": ["A learned potential took the relaxation's first steps, and DFT finished it. No distortion of lower symmetry was looked for, except any that an order of spins or orbitals brings, so the crystal may be unstable against one.", "The hull is built from a list of measured and predicted phases of these elements, in the same method. Most of those were relaxed by a learned potential and then loosely by DFT, which in a few left the potential's cell as it was.", "In our tests the cohesive energies of 22 transition metals missed by 0.4 eV per atom on average, and a compound carries its elements' errors in proportion.", "The states at the Fermi level are averaged over about 0.1 eV.", "A label such as Ti1 counts that element's sites, in the structure's order.", "The formation energy is relative to ω-Ti (lower in r²SCAN than its usual form), O₂ molecules and N₂ molecules.", "Our list of phases has no other structure of this formula, so none was compared."], "structure": {"cell": {"a": 6.984, "c": 6.018}, "sites": [["Ti", "8b", 0, 0.2054, 0], ["Ti", "8b", 0, 0.2056, 0.4945], ["O", "4a", 0, 0, 0.7482], ["N", "4a", 0, 0, 0.2459]], "relaxed_in": "r²SCAN", "before_relaxation": {"source": "a calculated one from the Alexandria database", "space_group": "I4_1md", "cell": {"a": 7.021, "c": 6.049}, "sites": [["Ti", "8b", 0, 0.2055, 0], ["Ti", "8b", 0, 0.2062, 0.4941], ["O", "4a", 0, 0, 0.7478], ["N", "4a", 0, 0, 0.2459]]}}, "values": {"formation_energy_eV_per_atom": -1.699, "energy_above_hull_meV_per_atom": 23, "cohesive_energy_eV_per_atom": 6.09, "band_gap_eV": 0.0, "states_at_fermi_level_per_eV_per_atom": 0.44, "unenhanced_sommerfeld_coefficient_mJ_per_K2_per_mol_of_atoms": 1.04, "density_g_per_cm3": 5.01, "volume_Å3_per_atom": 12.23, "magnetic_order": "none", "dimensions_of_bonding": 3, "is_polar": true, "nearest_neighbours_Å": {"Ti–N": 2.06, "Ti–O": 2.06}, "neighbours": {"Ti1": "2 O at 2.06 and 2.09 Å, 1 N at 2.06 Å and 11 Ti at 2.87 to 3.04 Å", "Ti2": "2 N at 2.06 and 2.07 Å, 1 O at 2.10 Å and 11 Ti at 2.87 to 3.04 Å", "O": "6 Ti (2 at 2.06, 2 at 2.09 and 2 at 2.10 Å) [OTi₆ octahedron, angles 86 to 93°]", "N": "6 Ti (4 at 2.06 and 2 at 2.07 Å) [NTi₆ octahedron]"}, "lowest_mixture_of_other_formulas": [{"formula": "Ti2N", "space_group": "P4_2/mnm", "share_of_atoms": 0.5, "formation_energy_eV_per_atom": -1.458, "structure_is_from": "the Materials Project"}, {"formula": "Ti2O", "space_group": "Pnnm", "share_of_atoms": 0.5, "formation_energy_eV_per_atom": -1.986, "structure_is_by_analogy": true}], "energy_above_that_mixture_meV_per_atom": 23}, "notes_on_the_results": {"notes": ["The relaxed crystal is itself among the listed phases, one from Alexandria.", "No lower state came from starting with parallel spins."]}, "run_times": {"relaxation_and_ground_state": ["The learned potential PET-MAD, first guess at the structure, which DFT may not use (12 atoms): 11 s on 4 vCPUs (Intel Xeon).", "r²SCAN single point, 5 runs (12 atoms): from 9 s (6×6×6 k-mesh, light settings) to 20 s (576 k-points) on 4 vCPUs (AMD EPYC), summing to 77 s.", "r²SCAN relaxation (12 atoms, 256 k-points, 5 steps): 9 s on 16 vCPUs (AMD EPYC).", "r²SCAN single point with band energies (12 atoms, 7×7×7 k-mesh, bands at 149 k-points): 12 s on 16 vCPUs (AMD EPYC).", "Together these used 11 vCPU-minutes."]}}